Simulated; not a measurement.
{"formula": "Sc2Se3", "space_group": "C2/m", "property": "point defect", "of": {"defect": "interstitial Sc"}, "method": {"name": "r²SCAN supercell at one k-point, searched from several starting structures in PBEsol, corrected for its size, and set against HSE06's band edges", "program": "VASP 6.6.1, with our DFT code for the band edges and the permittivity, and pydefect 0.10.1 for the correction"}, "notes": ["Charges from +3 to +1 were calculated, in a supercell of 50 atoms whose images lie 10.9 Å apart. There, at one mean-value k-point, away from Γ, VASP relaxed eight defect structures with PBEsol, and then, with r²SCAN, the best at each charge that the defect held. A relaxation stops, often at its first step in the second functional, once it is predicted to gain under 4 meV more in the first or 8 meV in the second, and that gain is counted. One that runs out of steps may have up to 50 meV left. The size correction (after Kumagai and Oba) uses a static permittivity of 22 to 24 by axis.", "Only its likeliest places were calculated, so a lower one may have been missed. Only the nearest neighbours are listed, so longer bonds may be left out."], "caution": "Some of these results are doubtful; see the notes after them.", "structure": {"cell": {"a": 6.67, "b": 11.542, "c": 6.666, "beta": 109.55}, "sites": [["Sc", "2a", 0, 0, 0], ["Sc", "2d", 0, 0.5, 0.5], ["Sc", "4g", 0, 0.3339, 0], ["Se", "4i", 0.2565, 0, 0.7514], ["Se", "8j", 0.2487, 0.3362, 0.7553]], "relaxed_in": "r²SCAN", "starting_structure": "a calculated one from the Alexandria database"}, "values": {"host_band_gap_eV": 1.4, "stable_charges": [3, 2, 1, 0], "further_charges_may_be_stable": true, "transition_levels": [{"charges": "+3/+2", "above_valence_band_eV": 1.29, "below_conduction_band_eV": 0.11, "kind": "shallow donor"}, {"charges": "+2/+1", "above_valence_band_eV": 1.35, "below_conduction_band_eV": 0.05, "kind": "shallow donor"}, {"charges": "+1/0", "above_valence_band_eV": 1.39, "below_conduction_band_eV": 0.01, "kind": "shallow donor"}], "formation_energy_with_fermi_level_at_valence_band_top_eV": {"+3": -3.49, "+2": -2.2, "+1": -0.85, "0": 0.54}, "formation_energy_with_fermi_level_in_mid_gap_eV": -1.39, "growth_for_these_energies": {"favours_the_defect": "most", "chemical_potentials_from_elements_at_0_K_eV": {"Sc": -1.93}, "in_equilibrium_with": ["solid Sc₃Se₄ (structure by analogy)"]}, "opposite_growth": {"chemical_potentials_from_elements_at_0_K_eV": {"Sc": -4.92}, "in_equilibrium_with": ["elemental Se"], "adds_to_formation_energy_eV": 2.99}}, "ground_state": {"method": "r²SCAN", "program": "our DFT code", "energy_above_hull_meV_per_atom": 0, "magnetic_order": "none"}, "notes_on_the_results": {"notes": ["Aligned by the mean electrostatic potential, HSE06's valence-band top lies 0.20 eV below r²SCAN's, and its conduction-band bottom 0.27 eV above r²SCAN's, whose gap is 0.94 eV with the supercell's settings. Unless it is said below, a deep level stays put while those edges move, so its depth changes by that edge's shift.", "The level (+3/+2) is shallow: no deeper state of its electron was found by a search that began in PBEsol, and a hydrogen-like model with a calculated band mass of 0.44 free-electron masses binds it by roughly 0.11 eV. The level (+2/+1) is shallow: no deeper state of its electron was found by a search that began in PBEsol, and a hydrogen-like model with a calculated band mass of 0.44 free-electron masses binds it by roughly 0.047 eV. The level (+1/0) is shallow: no supercell had that charge, and a hydrogen-like model with a calculated band mass of 0.44 free-electron masses binds it by roughly 0.012 eV.", "At a charge of +3, it has 6 Se at 2.70 Å.", "From its element at 0 K, whatever else that would form, it costs 1.93 eV less.", "Where Sc has a partly filled d or f shell, its levels are less sure, since r²SCAN misplaces such a shell. No run was made at a charge of 0, so a deeper state there isn't ruled out. No run was made at a negative charge, since the search stops where PBEsol shows no level of the defect's own for more electrons, so such a state isn't ruled out.", "With the Fermi level less than 1.16 eV above the valence-band top its energy is below zero, so it would form until it had pushed the Fermi level back.", "Another form of this crystal is 2 meV per atom lower, so this one may be unstable to a distortion that this supercell can't hold.", "The remaining notes are on the crystal's structure and ground state.", "At its size, the gap in r²SCAN is typically 20 to 40% too narrow, by our tests, and can be under half the real one."], "on_the_method": {"known_error": "This sort of defect wasn't checked systematically, but donors' levels deeper than 0.1 eV were 0.4 eV from measured ones on average, and anion vacancies' 0.6 eV; formation energies were 0.5 eV off for Schottky and Frenkel pairs, nearly all in halides, and a like calculation of neutral oxygen vacancies was 0.8 eV off."}}, "run_times": {"this_property": ["Our DFT code, r²SCAN single point (10 atoms, 36 k-points): 6 s on 4 vCPUs (AMD EPYC).", "Our DFT code, HSE06 single point (10 atoms, 4×4×4 k-mesh): 45 s on 16 vCPUs (AMD EPYC).", "Our DFT code, r²SCAN single point with band energies (10 atoms, 84 k-points, bands at 4 k-points): 13 s on 4 vCPUs (AMD EPYC).", "Our DFT code, r²SCAN DFPT Γ-point phonons, permittivity and Born charges with their ground state (10 atoms, 4×4×4 k-mesh, 6×6×6 k-mesh for the density and further k-points of its own for the field's response): 92 s on 16 vCPUs (AMD EPYC).", "pydefect, finite-size charge corrections, 9 runs: 2 to 3 s each on 4 vCPUs (AMD EPYC), summing to 25 s.", "Its runs, timed or not, include those on the perfect crystal, and any on an element, but not those behind its hull of competing phases."]}}